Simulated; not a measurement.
{"formula": "ScInO3", "space_group": "P6_3/mmc", "property": "relaxed structure and formation energy", "method": {"name": "r²SCAN", "program": "dft", "known_error": "On oxides and halides in our tests, it missed measured formation enthalpies by 0.07 eV per atom and volumes by 1% on average. Its competing phases and elements may have used any of our builds. Put on one zero, their energies agreed within 0.13 meV per atom in nine of ten, but about one magnetic run in fifty ended in another state."}, "notes": ["A learned potential took the relaxation's first steps, and DFT finished it. No distortion of lower symmetry was looked for, except any that an order of spins or orbitals brings, so the crystal may be unstable against one.", "The hull is built from a list of measured and predicted phases of these elements, in the same method. Most of those were relaxed by a learned potential and then loosely by DFT, which in a few left the potential's cell as it was.", "In our tests the cohesive energies of 22 transition metals missed by 0.4 eV per atom on average, and a compound carries its elements' errors in proportion.", "A label such as O1 counts that element's sites, in the structure's order.", "The formation energy is relative to hcp Sc (ferromagnetic in r²SCAN, unlike the real metal; the moments lower that metal by about 40 meV per Sc atom), tetragonal In and O₂ molecules.", "The relaxed crystal is itself among the listed phases, one from the Materials Project.", "The gap in r²SCAN is typically 20 to 30% too narrow, by our tests."], "values": {"formation_energy_eV_per_atom": -2.765, "energy_above_hull_meV_per_atom": 89, "cohesive_energy_eV_per_atom": 5.75, "band_gap_eV": 2.96, "gap_is_direct": true, "least_direct_gap_eV": 2.96, "density_g_per_cm3": 5.39, "volume_Å3_per_atom": 12.8, "magnetic_order": "none", "dimensions_of_bonding": 3, "is_polar": false, "nearest_neighbours_Å": {"Sc–O": 1.98, "In–O": 2.23}, "neighbours": {"Sc": "5 O (3 at 1.98 and 2 at 2.11 Å) [ScO₅ trigonal bipyramid]", "In": "6 O at 2.23 Å [InO₆ octahedron, angles 79 to 101°]", "O1": "3 Sc at 1.98 Å", "O2": "1 Sc at 2.11 Å and 3 In at 2.23 Å"}, "shortest_distances_of_other_pairs_Å": {"Sc–Sc": 3.43, "In–In": 3.43, "Sc–In": 3.71}, "lowest_mixture_of_other_formulas": [{"formula": "In2O3", "space_group": "Ia-3", "share_of_atoms": 0.5, "formation_energy_eV_per_atom": -1.851, "structure_is_from": "the Materials Project"}, {"formula": "Sc2O3", "space_group": "Ia-3", "share_of_atoms": 0.5, "formation_energy_eV_per_atom": -3.857, "structure_is_from": "the Materials Project"}], "energy_above_that_mixture_meV_per_atom": 89}, "structure": {"cell": {"a": 3.434, "c": 12.532}, "sites": [["Sc", "2c", "1/3", "2/3", 0.25], ["In", "2a", 0, 0, 0], ["O", "2b", 0, 0, 0.25], ["O", "4f", "1/3", "2/3", 0.0814]], "relaxed_in": "r²SCAN", "before_relaxation": {"source": "a calculated one from the Alexandria database", "space_group": "P6_3/mmc", "cell": {"a": 3.467, "c": 12.712}, "sites": [["Sc", "2c", "1/3", "2/3", 0.25], ["In", "2a", 0, 0, 0], ["O", "2b", 0, 0, 0.25], ["O", "4f", "1/3", "2/3", 0.0822]]}}, "notes_on_the_results": {"notes": ["Through its 5 O, Sc shares corners with 6 Sc (Sc–O–Sc 120°) and 6 In. Through its 6 O, In shares edges with 6 In, and corners with 6 Sc.", "Another structure of this formula, one from OQMD in space group R-3, lies 52 meV per atom below the crystal. That structure has a formation energy of −2.817 eV per atom and 12.2 Å³ per atom, and is listed with 10 atoms in its primitive cell. On its own mesh of k-points, that structure's gap is 3.9 eV in r²SCAN.", "No moments survive from a start with parallel spins.", "The band gap is direct, at Γ."]}, "run_times": {"relaxation_and_ground_state": ["The learned potential PET-MAD, first guess at the structure, which DFT may not use (10 atoms): 11 s on 4 vCPUs (Intel Xeon).", "r²SCAN single point, 2 runs (10 atoms): 9 s (363 k-points) and 11 s (98 k-points, spin-polarised) on 4 vCPUs (AMD EPYC).", "r²SCAN relaxation (10 atoms, 98 k-points, 5 steps): 8 s on 4 vCPUs (AMD EPYC).", "r²SCAN single point with band energies, 2 runs (10 atoms, 98 k-points): 4 s (bands at 13 k-points) and 11 s (bands at 57 k-points) on 4 vCPUs (AMD EPYC).", "Together these used 3.6 vCPU-minutes."]}}